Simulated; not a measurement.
{"film": "amorphous InGaZnO₄ of low density (4.75 g/cm³)", "defect": "two H in an oxygen vacancy", "method": "Plane-wave PAW DFT in VASP 6.6.1, with the potentials In_d, Ga_d_GW, Zn, O and H, at 450 eV, in a periodic amorphous cell of about 72 metal atoms, made self-consistent at the one k-point (¼, ¼, ¼). Each run begins with a rough one in PBEsol, which in a charged cell gives a BRMIX warning, as it starts from neutral atoms. Every run is a single point at a structure that r²SCAN relaxed in our DFT code, in a cell that a learned potential had quenched. A defect's structure is a minimum from a search about one site. It needn't be the lowest there, nor its charge the stable one. The cell has one defect for about 100 O, and a uniform background cancels any charge. Its O are matched to the perfect film's by the least movement, which also names any vacant site, and a distance from the defect is from the nearest of that site and its H. r²SCAN and LAK are meta-GGAs, and HSE06 is a screened hybrid. A quadrupole coupling, as NMR sees it, is C_Q = eQV_zz/h, where V_zz is the largest principal value in size of the electric field gradient at the nucleus, with the atoms at rest and no spin. η is that tensor's asymmetry, from 0 to 1, and near 1 the sign of C_Q means little. Q is 2.85783 for ²H, −25.58 for ¹⁷O, 772 for ¹¹⁵In, 107 for ⁷¹Ga and 122 for ⁶⁷Zn, in mb (Pyykkö, Mol. Phys. 116, 1328, 2018), the last good to 8%. The cores are frozen, so their polarisation is left out. The atoms described are any H, any hydroxyl's O, the nearest metal to any H on metal and, where electrons are trapped, the nearby metal or pair of metals whose spheres gain most s electrons in r²SCAN. Beside an H, those must also match the metals that hold the electrons in our DFT code. If that leaves no O or no metal, the most changed one is added, which is that within 4 Å whose 1s level the defect moves most, up or down. In, Ga and Zn count as bonded to O within 2.65, 2.35 and 2.5 Å, and to H within 2.45, 2.2 and 2.25, and H to O within 1.3.", "film's_making": "The film is modelled by 8 cubic, periodic and stoichiometric cells of 168 atoms, with no surface and no hydrogen of their own. A learned potential cooled each from a melt, at 10 K/ps from 1,900 to 700 K, in a swollen box that it then released, which left it less dense, with wider voids. r²SCAN relaxed the cells to zero pressure, though a cube keeps a shear stress of about 1 GPa, and aged them: it put a vacancy (neutral, and +2) or a proton at each O, or a hydride beside each metal atom, relaxed, undid that and relaxed again, and kept any form that was over 0.04 eV lower with no O–O or metal–metal bond. A wider search can still find lower ones. A sputtered or ALD film isn't made so, and its structure may differ.", "known_errors": "Against PySCF's r²SCAN with all electrons in 11 small molecules, the gradients at In, Ga and Zn were on average 10 to 12% too small with the usual potentials, and 2 to 4% with semicore ones, which free the next s and p shells. With either they were about 4% too small at O, and 3% too large at H. In four cells of amorphous InGaZnO₄, semicore potentials raised In's by 10%, Ga's by 9% and Zn's by 4%. No value here is corrected for that. In five defects' cells with the usual potentials, a cutoff of 600 eV or four k-points moved an element's in r²SCAN by under 1% on average. No larger cell was tried, and no second code has repeated a film.", "lab_check": "Against seven measured couplings of Zn, Ga and O in crystalline oxides and hydroxides, r²SCAN's median miss was 20%, which misses our bar of 15%, LAK's 20% and HSE06's 18%. r²SCAN's were 20 to 26% too small at three Ga, 43% at the one Zn, and up to 17% too large at three O. With semicore potentials, which we tried afterwards, its median miss was 18%. We found none at In or H, or in a film.", "series": "Quadrupole couplings: pairs of H in oxygen vacancies in amorphous InGaZnO₄ of low density (4.75 g/cm³)", "cell": {"name": "cell 5, site 150", "atoms_with_no_defect": "In24 Ga24 Zn24 O96", "side_Å": 13.77, "film's_density_g/cm³": 4.75}, "charge": "+2", "hydrogen_is": "one H on metal and a hydroxyl", "metals_about_the_vacant_site_in_the_perfect_film": "In2Ga", "atoms_within_4_Å_of_the_defect_or_described_below,_by_their_numbers_in_this_cell,_xyz_in_Å": "the vacant site: 0.35 0.00 0.04; H 167: 0.00 0.00 0.00; H 168: -3.39 0.42 2.41; O 140: -3.06 1.21 2.85; Ga 28: -0.14 0.91 -1.36; In 23: -0.13 -1.72 0.94; In 17: 2.60 -0.43 -0.59; Ga 34: -1.11 1.28 2.66; Ga 43: -4.28 1.84 4.20; O 133: 1.22 -0.07 -2.29; O 146: 1.98 -1.71 0.95; O 86: -0.83 -0.53 2.52; O 78: -1.89 0.91 -1.83; O 164: -0.76 2.42 1.27; O 135: 0.62 2.56 -1.25; O 162: -5.35 0.42 4.70; O 132: -1.27 -2.80 -0.42; O 157: 3.19 1.39 -0.13; O 141: -2.73 -1.97 4.56; Ga 31: -4.33 -1.06 5.19; O 74: -4.16 -2.71 1.37; O 96: -5.37 3.22 3.74; O 99: -3.20 2.26 5.61; Zn 53: -2.39 3.75 0.95; O 73: -2.68 4.13 2.80; Zn 62: 2.48 2.92 -1.25; O 121: -0.33 1.92 4.19; O 76: -3.73 3.19 -0.26; Ga 27: 3.16 2.32 1.42; O 95: 3.25 -2.02 -1.65; In 1: -3.81 -3.37 3.33; O 80: 0.11 -3.12 2.50; O 134: -5.36 -2.40 4.41", "nuclei": [{"nucleus": "²H of atom 167", "is": "an H on metal", "neighbours_(and_how_many_O_each_metal_has)": "Ga at 1.64 Å (3 O), In at 1.97 Å (4 O); nearest O at 2.59 and 2.71 Å", "C_Q_MHz": {"r²SCAN": 0.082, "LAK": 0.086, "HSE06": 0.084}, "η": {"r²SCAN": 0.02, "LAK": 0.02, "HSE06": 0.03}}, {"nucleus": "²H of atom 168", "is": "a hydroxyl's H", "neighbours_(and_how_many_O_each_metal_has)": "nearest O at 0.967 and 2.73 Å; its O has Ga at 1.92 Å (4 O), Ga at 1.96 Å (4 O)", "C_Q_MHz": {"r²SCAN": 0.297, "LAK": 0.298, "HSE06": 0.298}, "η": {"r²SCAN": 0.1, "LAK": 0.1, "HSE06": 0.1}}, {"nucleus": "¹⁷O of atom 140", "is": "a hydroxyl's O", "neighbours_(and_how_many_O_each_metal_has)": "Ga at 1.92 Å (4 O), Ga at 1.96 Å (4 O); H at 0.967 Å", "from_the_defect_Å": 0.97, "in_the_perfect_film": "Ga at 1.83 Å (4 O), Ga at 1.87 Å (4 O), Zn at 2.07 Å (4 O)", "moved_from_there_Å": 0.3, "in_the_perfect_film_in_r²SCAN": {"C_Q_MHz": -5.21, "η": 0.94}, "C_Q_MHz": {"r²SCAN": 8.11, "LAK": 7.86, "HSE06": 8.22}, "η": {"r²SCAN": 0.67, "LAK": 0.76, "HSE06": 0.64}}, {"nucleus": "⁷¹Ga of atom 28", "is": "the nearest metal to an H on metal", "neighbours": "O at 1.81, 1.83 and 1.91 Å; H at 1.64 Å; nearest metal In at 3.14 Å", "from_the_defect_Å": 1.64, "in_the_perfect_film": "O at 1.81, 1.82, 1.83 and 1.90 Å; nearest metal In at 3.00 Å", "moved_from_there_Å": 0.1, "in_the_perfect_film_in_r²SCAN": {"C_Q_MHz": 18.8, "η": 0.33}, "C_Q_MHz": {"r²SCAN": 20.6, "LAK": 20.7, "HSE06": 21.6}, "η": {"r²SCAN": 0.52, "LAK": 0.52, "HSE06": 0.54}}], "other_atoms_within_4_Å": {"columns": "the atom (and its neighbours), its distance from the defect in Å, C_Q in MHz in the perfect film in r²SCAN, the same here in r²SCAN, LAK and HSE06, and η here in r²SCAN", "rows": ["In 23 (4 O and 1 H, was 5 O) 1.97 180 -82 -81 -91 0.74", "In 17 (4 O, was 5 O) 2.37 287 -418 -412 -441 0.81", "Ga 34 (4 O) 2.44 15.0 21.2 21.5 22.1 0.52", "Ga 43 (4 O) 2.45 -10.0 14.3 14.5 14.9 0.42", "O 133 (In2GaZn) 2.49 -3.11 3.30 2.98 3.52 0.61", "O 146 (In2Zn2) 2.53 -2.57 3.75 3.40 3.97 0.43", "O 86 (In2Ga) 2.71 5.26 5.27 4.70 5.55 0.43", "O 78 (Ga2Zn) 2.78 5.29 5.41 5.06 5.55 0.62", "O 164 (Ga2Zn) 2.84 5.13 -4.95 -4.70 -5.15 0.94", "O 135 (GaZn2) 2.88 4.63 4.34 4.14 4.45 0.81", "O 162 (Ga2Zn) 3.02 6.01 5.63 5.24 5.85 0.12", "O 132 (In2Zn) 3.10 5.34 5.38 4.98 5.56 0.53", "O 157 (InGaZn) 3.17 4.60 5.03 4.68 5.17 0.88", "O 141 (In2Ga, was In3Ga) 3.29 -3.67 -3.96 -3.71 -4.12 0.86", "Ga 31 (4 O) 3.29 35.4 33.6 33.5 34.7 0.32", "O 74 (In2Zn) 3.38 4.09 3.91 3.76 3.98 0.75", "O 96 (Ga2Zn) 3.68 5.05 5.19 4.73 5.40 0.57", "O 99 (InGaZn) 3.70 5.48 5.73 5.21 5.97 0.15", "Zn 53 (4 O) 3.77 -22.1 -26.5 -26.7 -27.5 0.80", "O 73 (GaZn2) 3.80 -4.95 -3.84 -3.68 -3.95 0.99", "Zn 62 (4 O) 3.84 -26.1 -28.5 -28.7 -30.2 0.59", "O 121 (GaZn3) 3.85 -2.78 -3.18 -3.02 -3.33 0.20", "O 76 (GaZn2) 3.86 6.11 5.49 5.07 5.63 0.26", "Ga 27 (4 O) 3.89 -22.9 24.6 24.6 25.6 0.68", "O 95 (In2Zn) 3.92 4.31 4.38 4.15 4.53 0.51", "In 1 (5 O) 3.92 328 309 304 326 0.46", "O 80 (In3Zn) 3.98 -1.05 -0.75 0.74 -0.85 0.92", "O 134 (InGa2) 3.98 5.08 5.10 4.70 5.30 0.80"]}, "run_times": ["r²SCAN ground state, with core levels and field gradients, in VASP, 2 runs (168 to 169 atoms): 758 to 839 s each on 16 vCPUs (Intel Xeon).", "LAK ground state, with core levels and field gradients, in VASP (169 atoms): 865 s on 16 vCPUs (AMD EPYC).", "HSE06 ground state, with core levels and field gradients, in VASP (169 atoms): 3,013 s on 16 vCPUs (Intel Xeon)."]}